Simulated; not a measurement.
{"formula": "Zr2IrCu", "space_group": "Pmc2_1", "property": "relaxed structure and formation energy", "method": {"name": "r²SCAN", "program": "dft", "known_error": "On alloys and other crystals with few anions or none in our tests, it missed measured formation enthalpies by 0.05 eV per atom and volumes by 1.5% on average. Its competing phases and elements may have used any of our builds. Put on one zero, their energies agreed within 0.13 meV per atom in nine of ten, but about one magnetic run in fifty ended in another state."}, "notes": ["A learned potential took the relaxation's first steps, and DFT finished it. No distortion of lower symmetry was looked for, except any that an order of spins or orbitals brings, so the crystal may be unstable against one.", "The values with spin–orbit coupling rest on a further run, with no atom moved. All the others leave it out.", "The hull is built from a list of measured and predicted phases of these elements, in the same method. Most of those were relaxed by a learned potential and then loosely by DFT, which in a few left the potential's cell as it was.", "In our tests the cohesive energies of 22 transition metals missed by 0.4 eV per atom on average, and a compound carries its elements' errors in proportion.", "The states at the Fermi level are averaged over about 0.1 eV.", "A label such as Zr1 counts that element's sites, in the structure's order.", "The formation energy is relative to ω-Zr (lower in r²SCAN than its usual form), fcc Ir and fcc Cu."], "structure": {"cell": {"a": 4.282, "b": 5.38, "c": 6.299}, "sites": [["Zr", "2a", 0, 0.1246, 0], ["Zr", "2b", 0.5, 0.4018, 0.3525], ["Ir", "2a", 0, 0.3856, 0.6321], ["Cu", "2b", 0.5, 0.091, 0.7147]], "relaxed_in": "r²SCAN", "before_relaxation": {"source": "a calculated one, made by putting other elements into a structure from the Materials Project or the Crystallography Open Database and relaxing it with the learned potential PET-OMat", "space_group": "Pmc2_1", "cell": {"a": 4.339, "b": 5.399, "c": 6.247}, "sites": [["Zr", "2a", 0, 0.1207, 0], ["Zr", "2b", 0.5, 0.4, 0.3468], ["Ir", "2a", 0, 0.3891, 0.6289], ["Cu", "2b", 0.5, 0.0926, 0.7141]]}}, "values": {"formation_energy_eV_per_atom": -0.6, "energy_above_hull_meV_per_atom": 39, "cohesive_energy_eV_per_atom": 6.2, "band_gap_eV": 0.0, "states_at_fermi_level_per_eV_per_atom": 0.67, "unenhanced_sommerfeld_coefficient_mJ_per_K2_per_mol_of_atoms": 1.58, "density_g_per_cm3": 10.03, "volume_Å3_per_atom": 18.14, "magnetic_order": "none", "formation_energy_with_spin_orbit_eV_per_atom": -0.6, "band_gap_with_spin_orbit_eV": 0.0, "states_at_fermi_level_with_spin_orbit_per_eV_per_atom": 0.64, "dimensions_of_bonding": 3, "is_polar": true, "nearest_neighbours_Å": {"Ir–Cu": 2.71, "Zr–Ir": 2.71}, "neighbours": {"Zr1": "3 Ir (1 at 2.71, 1 at 2.76 and 1 at 2.87 Å), 4 Cu (2 at 2.79 and 2 at 2.80 Å) and 8 Zr at 3.42 to 3.67 Å", "Zr2": "4 Ir (2 at 2.77 and 2 at 2.80 Å), 3 Cu (1 at 2.79, 1 at 2.83 and 1 at 2.86 Å) and 8 Zr at 3.32 to 3.67 Å", "Ir": "7 Zr at 2.71 to 2.87 Å and 2 Cu at 2.71 Å", "Cu": "2 Ir at 2.71 Å, 7 Zr at 2.79 to 2.86 Å and 2 Cu at 3.30 Å"}, "shortest_distances_of_other_pairs_Å": {"Ir–Ir": 3.38}, "lowest_mixture_of_other_formulas": [{"formula": "Zr5Ir3", "space_group": "P6_122", "share_of_atoms": 0.549, "formation_energy_eV_per_atom": -0.825, "structure_is_from": "the Materials Project"}, {"formula": "Zr14Cu51", "space_group": "P-6", "share_of_atoms": 0.319, "formation_energy_eV_per_atom": -0.176, "structure_is_from": "the Materials Project"}, {"formula": "Zr2Ir", "space_group": "Pnma", "share_of_atoms": 0.132, "formation_energy_eV_per_atom": -0.765, "structure_is_from": "Alexandria"}], "energy_above_that_mixture_meV_per_atom": 10}, "notes_on_the_results": {"notes": ["The crystal lies 39 meV per atom above another structure of this formula, one from Alexandria in space group P2_1/m. That structure has a formation energy of −0.639 eV per atom and 18.0 Å³ per atom, and is listed with 8 atoms in its primitive cell. On its own mesh of k-points, that structure's gap is zero in r²SCAN.", "No lower state came from starting with parallel or opposed spins."]}, "run_times": {"relaxation_and_ground_state": ["The learned potential PET-MAD, first guess at the structure, which DFT may not use (8 atoms): 12 s on 4 vCPUs (AMD EPYC).", "r²SCAN single point, 10 runs (8 atoms): from 12 s (240 k-points, light settings) to 38 s (240 k-points, spin-polarised, light settings) on 4 vCPUs (AMD EPYC), summing to 4.4 min.", "r²SCAN single point, 2 runs (16 atoms, 120 k-points, spin-polarised, light settings): 19 s each on 16 vCPUs (AMD EPYC).", "r²SCAN relaxation (8 atoms, 240 k-points, 6 steps): 15 s on 16 vCPUs (AMD EPYC).", "r²SCAN single point with band energies (8 atoms, 300 k-points, bands at 270 k-points): 12 s on 16 vCPUs (AMD EPYC).", "r²SCAN single point with density of states (8 atoms, 180 k-points, 1,440-point k-mesh for the density of states): 11 s on 16 vCPUs (AMD EPYC).", "r²SCAN+SOC single point with density of states (8 atoms, 180 k-points, 1,440-point k-mesh for the density of states): 37 s on 16 vCPUs (AMD EPYC).", "Together these used 48 vCPU-minutes."]}}